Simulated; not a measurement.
{"step": "IrF* → Ir* + F*", "covered_by": "Si*, 17 in the cell, or 16.5 a nm²", "face": "Ir(111)", "about": "Part of a network of reactions for the thermal atomic layer deposition of Ir on itself. The slab was cut from the crystal at rev-vdW-DF2's lattice (a = 3.859 Å), and is 11.1 Å thick, with its lowest 67% of atoms held. In rev-vdW-DF2's tests of this slab with Cl, CO and an adatom, a finer k-mesh than the energies' moved an energy of adsorption by up to 0.02 eV (1.0%), a wider cell (where the site was the same) by 0.05 eV (2.3%), and more held layers by 0.06 eV (2.9%), where the percentages are of those energies' mean size.", "method": "Plane-wave PAW DFT in our DFT code. rev-vdW-DF2 made the structures and vibrations, from starts that learned potentials proposed, and r²SCAN+rVV10, optB88-vdW and RPBE are single points on those structures. optB88-vdW is close kin to rev-vdW-DF2, so their agreement shows little. RPBE has no dispersion, so it binds large fragments too weakly, to the slab and to each other. A star marks what is adsorbed. Energies are electronic, with no zero-point energy unless they say so. PET-MAD ran with D3 dispersion. The slab is Ir96, with its lowest 64 atoms held, in a cell of 1.03 nm² by 30 Å, with a dipole correction. Its k-mesh is 2×2 shifted for structures and 3×3 shifted for energies, which are extrapolated from a Gaussian smearing of 0.2 eV. Each energy had a search for lower electronic states. rev-vdW-DF2's also tested for a magnet, and the other methods have spin only where it found one. In a bond or a structure the slab's atoms are marked (s) and the layer's (l), and z is from the slab's highest atom under the layer alone. Atoms count as bonded within 1.22 times the sum of their covalent radii plus 0.1 Å, and hollows of different stacking aren't told apart. Wavenumbers are with the slab held still, so by the reduced mass the stretch of a bond to one of its atoms is too low, by up to about half where that atom is much the lighter. The layer is held still too, so the stretch of a heavy atom's bond to one of its light atoms can be several times too low. The layer serves as the surface. Its atoms stay near their places in the lowest arrangement found in which all touch the slab, and none of the slab's moves by over about 1.8 Å. Each energy is taken against that layer alone. Whatever the equation names is added to the whole layer. Whether such a layer would form, or last at a process's temperature, isn't tested here. Each reactant and product is at its lowest found, in a cell of its own with the whole layer.", "the_layer_alone_in_rev-vdW-DF2": {"copies_by_their_bonds": {"Si to 3 Ir": 10, "Si to 2 Ir": 3, "Si to 1 Ir": 2, "no bond to the slab": 1, "Si to 4 Ir": 1}, "contacts_of_bonding_length_between_copies": {"Si–Si": 34}}, "search": "The learned potential PET-MAD began 18 scans and 40 guesses with the bonds half made, and refined the lowest. Another search began from a low pose of IrF* that DFT had relaxed. DFT tried only the lowest few paths, and a lower one may exist. Moves between sites are taken to be faster than the step.", "known_errors": ["Against 15 barriers of small molecules on Ru, Rh, Ir and NiAl, derived from measurements (three are those of functionals that match molecular beams, one of them RPBE), the mean absolute error was 0.41 eV (46% of the mean size) in rev-vdW-DF2, 0.50 (55%) in r²SCAN+rVV10, 0.35 (39%) in optB88-vdW and 0.16 (18%) in RPBE. On average rev-vdW-DF2 put the 7 from the gas 0.56 eV (77%) too low, the 5 splittings on the surface 0.29 eV (31%) too low and the 3 recombinations 0.28 eV (22%) too high. In rev-vdW-DF2, 29 differences between them of over 0.2 eV (0.87 on average) were 58% off, and 86% had the right sign. So rev-vdW-DF2 missed our pass mark (0.2 eV and 25%, with differences under 50% off and 85% right in sign). RPBE met it. Trends between faces are barely tested. No measured case had a halogen, a precursor or a large ligand, or was on Mo or a silicide.", "In all 26 whole reactions that were checked against tabulated enthalpies (of metal halides, carbonyls and RuO₄), all four methods put the way from the gaseous precursor to the film too far uphill, by a mean 1.6 to 1.9 eV a molecule (47% to 57% of the mean size). Their spread doesn't show this error, and how it's shared among the steps is unknown.", "That check is of clean faces. Among spectators only two values were checked, water's binding among O on Ru and CO's barrier to burning among O on Rh (with 0.44 of a layer, against the measured 0.5), and the mean absolute error was 0.18 eV (20% of the mean size) in rev-vdW-DF2, 0.33 (37%) in r²SCAN+rVV10, 0.18 (21%) in optB88-vdW and 0.27 (30%) in RPBE. These are too few for a pass.", "A lower arrangement may exist. A fragment that is no step's reactant has seldom had such a start.", "Of 161 random states and tops on covered faces, a search twice as long from another seed found one lower by over 0.1 eV for 29 (18%), by 1.12 eV at most, and only a higher one for 25. It found one for 1 of the 2 that had none.", "In 14 random cases with no spin in the narrower cells, VASP's r²SCAN+rVV10 gave the saddles' heights over their two ends within 0.008 eV of this program's on average (1.0% of their mean size), and 0.04 eV at worst."], "outcome": "The top is a saddle that was converged on DFT's forces, with a negative curvature along its mode. DFT relaxations from its two sides gave the structures before and after it. Those could stop at 0.05 eV/Å, so either may be a shelf and no true minimum.", "top_above_the_reactants_eV": {"covered": {"rev-vdW-DF2": 0.31, "r²SCAN+rVV10": 0.5, "optB88-vdW": 0.27, "RPBE": 0.34, "range": "0.23 eV, 65% of their mean size (0.23 eV without RPBE)"}, "clean": {"rev-vdW-DF2": 1.37, "r²SCAN+rVV10": 1.42, "optB88-vdW": 1.29, "RPBE": 1.5}}, "top_above_the_products_eV": {"covered": {"rev-vdW-DF2": 1.84, "r²SCAN+rVV10": 1.97, "optB88-vdW": 1.82, "RPBE": 1.8, "range": "0.17 eV, 9% of their mean size (0.15 eV without RPBE)"}, "clean": {"rev-vdW-DF2": -0.02, "r²SCAN+rVV10": -0.02, "optB88-vdW": -0.05, "RPBE": -0.01}}, "reaction_energy_eV": {"covered": {"rev-vdW-DF2": -1.53, "r²SCAN+rVV10": -1.46, "optB88-vdW": -1.55, "RPBE": -1.46, "range": "0.09 eV, 6% of their mean size (0.09 eV without RPBE)", "signs": "agree"}, "clean": {"rev-vdW-DF2": 1.38, "r²SCAN+rVV10": 1.44, "optB88-vdW": 1.34, "RPBE": 1.51}}, "rise_of_the_top_from_the_clean_face_eV": {"rev-vdW-DF2": -2.68, "r²SCAN+rVV10": -2.82, "optB88-vdW": -2.67, "RPBE": -2.9, "range": "0.23 eV, 8% of their mean size (0.15 eV without RPBE)", "signs": "agree"}, "rates": {"about": "By transition-state theory, at kT/h over the highest in free energy of the top and the two sides, with no tunnelling, diffusion or count of equivalent paths. Where two fragments meet, a constant is per site, and is to be multiplied by both coverages. The adsorbate's atoms vibrate harmonically on a rigid slab, with imaginary modes and those under 50 cm⁻¹ raised to that, which understates the entropy of what is loosely bound. They leave out the layer's own vibrations and the entropy of its arrangements.", "°C": [200, 300, 400], "forward": {"rev-vdW-DF2_zero_point_change_to_the_top_eV": -0.02, "rev-vdW-DF2_prefactor_over_the_top_at_300_°C_per_s": "3.1e+12", "log10_rate_constant_per_s": {"rev-vdW-DF2": [9.4, 9.9, 10.3], "r²SCAN+rVV10": [7.3, 8.2, 8.9], "optB88-vdW": [9.8, 10.3, 10.6], "RPBE": [9.1, 9.7, 10.1], "range": [2.5, 2.1, 1.7], "range_without_RPBE": [2.5, 2.1, 1.7]}}, "backward": {"rev-vdW-DF2_zero_point_change_to_the_top_eV": -0.02, "rev-vdW-DF2_prefactor_over_the_top_at_300_°C_per_s": "6.0e+12", "log10_rate_constant_per_s": {"rev-vdW-DF2": [-6.6, -3.2, -0.8], "r²SCAN+rVV10": [-7.9, -4.3, -1.7], "optB88-vdW": [-6.4, -3.0, -0.7], "RPBE": [-6.1, -2.8, -0.5], "range": [1.8, 1.5, 1.2], "range_without_RPBE": [1.5, 1.3, 1.0]}}}, "in_rev-vdW-DF2": {"apart": {"IrF*": "Ir to 1 Ir and 3 Si", "Ir*": "Ir to 5 Si", "F*": "F to 1 Si"}, "along_the_path": {"before": {"eV_against_the_top_on_the_structures_mesh": -0.27, "parting_Ir1–F2_Å": 1.92, "bonded": "Ir to 1 Ir and 3 Si"}, "top": {"eV_against_the_top_on_the_structures_mesh": 0.0, "parting_Ir1–F2_Å": 2.04, "bonded": "Ir to 3 Si"}, "after": {"eV_against_the_top_on_the_structures_mesh": -1.0, "parting_Ir1–F2_Å": 4.26, "bonded": "Ir to 3 Si; F to 1 Si"}}, "at_the_top": {"bonds_to_the_slab_Å": {"Ir1–Si(l)": [2.27, 2.28, 2.29]}, "own_bonds_Å": {"Ir1–F2": 2.04}, "bader_charge_e": -1.87, "bader_charges_e": {"Ir1": -1.2, "F2": -0.67}, "work_function_eV": {"the_layer_alone": 4.68, "with_it": 4.99}, "wavenumbers_cm-1": "56i 68 124 135 165 409", "structure_Å": "Ir1 0.00 0.00 3.13; F2 0.01 1.53 4.49; Si(l) 0.02 1.62 1.54; Si(l) 1.36 -1.11 1.67; Si(l) -1.37 -1.13 1.68"}}, "notes": ["Where a top lies below the reactants or the products, the barrier is only the rise to the higher of those."], "doubts": ["Some of these results are doubtful; see the notes after them."], "notes_on_the_results": {"doubts": ["IrF* moves distant atoms of the slab or the layer by up to 0.48 Å, so its energy may include a change of the face itself.", "Ir* moves an atom of the slab or the layer by 0.79 Å, so it doesn't simply lie on the face as that was cut.", "The top moves an atom of the slab or the layer by 1.5 Å, so it doesn't simply lie on the face as that was cut.", "The layer itself may not last. In rev-vdW-DF2 a structure of it in which a copy rose out of contact with the slab lay 0.70 eV lower, and was set aside."]}, "run_times": ["a search for a fragment's layers with the learned potential PET-MAD (114 atoms): 1,962 s on 16 vCPUs (AMD EPYC).", "anneals by molecular dynamics, and relaxations with a learned potential, and not DFT (113 atoms): 117 s on one shared H100.", "relaxations with a learned potential, and not DFT (113 atoms): 1 s on one shared H100.", "rev-vdW-DF2 relaxation of a slab in our DFT code, 5 runs (113 atoms): 109 to 266 s each on 16 vCPUs (AMD EPYC, Intel Xeon).", "rev-vdW-DF2 single point on a slab in our DFT code, with a search for lower electronic states, 4 runs (113 to 115 atoms): 60 to 1,190 s each on 16 vCPUs (AMD EPYC, Intel Xeon).", "a search for a fragment's poses with the learned potential PET-MAD (115 atoms): 337 s on 16 vCPUs (Intel Xeon).", "a search for a step's saddles with the learned potential PET-MAD, 2 runs (115 atoms): 1,591 to 2,624 s each on 16 vCPUs (AMD EPYC, Intel Xeon).", "rev-vdW-DF2 search for a saddle and its ends in our DFT code, with the learned potential PET-MAD choosing the steps, 2 runs (115 atoms): 1,500 to 2,821 s each on 16 vCPUs (AMD EPYC, Intel Xeon).", "r²SCAN+rVV10 single point on a slab in our DFT code, with a search for lower electronic states, 2 runs (113 to 115 atoms): 243 to 508 s each on 16 vCPUs (AMD EPYC, Intel Xeon).", "optB88-vdW single point on a slab in our DFT code, with a search for lower electronic states, 2 runs (113 to 115 atoms): 128 to 248 s each on 16 vCPUs (AMD EPYC, Intel Xeon).", "RPBE single point on a slab in our DFT code, with a search for lower electronic states, 2 runs (113 to 115 atoms): 75 to 98 s each on 16 vCPUs (AMD EPYC).", "rev-vdW-DF2 force constants of an adsorbate by finite differences in our DFT code (115 atoms): 465 s on 16 vCPUs (AMD EPYC)."]}